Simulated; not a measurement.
{"formula": "KNpTe2", "space_group": "R-3m", "property": "orbital make-up of the electronic states", "method": {"name": "r²SCAN+rVV10, with Löwdin's projections of the states", "program": "our DFT code", "known_error": "In our tests on 61 crystals, our DFT code and VASP agreed within 0.05 eV on a centre and 1 point on a share nine times in ten, but another choice of orbitals often changes a share by 10 to 60% of itself, and typically moves a centre by 0.1 eV, or by 0.3 for an early metal's d and 0.7 for a metal's p."}, "notes": ["Our DFT code projects the states on free atoms' orbitals, made orthogonal by Löwdin's method, and our own script averages over energy, so counts and shares are approximate.", "A shell's centre is the mean energy of the middle 80% of its filled states, over all its element's atoms, and its marks are the means around their 10% and 90% points. Its count includes its share of the bonds, so a formally empty shell has one too.", "Energies are from the valence-band top, and states are counted down to −12 eV, or −17 for K 3p, Np 6d, Te 5s and Te 5p. A shell may have gaps between its marks, so its centre is a mean and needn't be a level. Weight in a distant band can pull a mark far out, and the centre too.", "In reality the 5f states of Np are much changed by spin–orbit coupling and by correlation, which are left out, so their figures are only a rough guide.", "The shares of the highest filled and the lowest empty state are means over any states that are degenerate with them. Those within 0.3 eV can differ, since a flatter band nearby can outweigh that state.", "The rest of the states lies in shells that aren't named, such as most elements' outer s, or in no orbital, as between the atoms. Most metals' empty p shells aren't projected on, so their neighbours' counts and shares take in part of that weight.", "The d shell of Np is wide enough to take in part of the neighbours' states, so its weight in the filled states can be too high.", "These states are calculated without spin–orbit coupling, which would split Te 5p, and could mix or swap the make-up of the band edges.", "The remaining notes are on the crystal's structure and ground state.", "A partly filled 5f shell has several states in r²SCAN, and a calculation can end in one that is up to 0.1 eV per atom above the lowest, with another gap and another ranking of the magnetic orders.", "The ground state's moments on neptunium are the spins alone, without the orbital moments that spin–orbit coupling brings. The real moments on neptunium, and their order, may be quite different, or they may vanish.", "The ground state's two gaps alone don't show whether spin–orbit coupling has inverted the bands.", "With moments on an open 5f shell, the gap in r²SCAN+rVV10 was typically one to two thirds of HSE06's in our tests, both without spin–orbit coupling, which may narrow them.", "With spin–orbit coupling a gap in r²SCAN+rVV10 is usually too narrow, unless the bands are inverted, so it needn't be nearer the real one than the gap without.", "r²SCAN+rVV10 can choose the wrong magnetic order, or give one to a crystal that really has none."], "caution": "The crystal's structure or ground state is in some doubt; see the notes after the results.", "structure": {"cell": {"a": 4.583, "c": 24.282}, "sites": [["K", "3a", 0, 0, 0], ["Np", "3b", 0, 0, 0.5], ["Te", "6c", 0, 0, 0.239]], "relaxed_in": "r²SCAN+rVV10", "starting_structure": "a calculated one from the Alexandria database"}, "values": {"filled_shells": {"K 3p": {"electrons_per_atom": 6.0, "centre_eV": -14.46, "lower_mark_eV": -14.5, "upper_mark_eV": -14.4}, "Np 6d": {"electrons_per_atom": 1.9, "centre_eV": null, "lower_mark_eV": null, "upper_mark_eV": -1.8}, "Np 5f": {"electrons_per_atom": 4.2, "centre_eV": -0.88, "lower_mark_eV": -1.8, "upper_mark_eV": -0.5}, "Te 5s": {"electrons_per_atom": 1.7, "centre_eV": -10.77, "lower_mark_eV": -11.1, "upper_mark_eV": -10.4}, "Te 5p": {"electrons_per_atom": 4.7, "centre_eV": -2.38, "lower_mark_eV": -3.5, "upper_mark_eV": -1.5}}, "shares_within_0.3_eV_of_the_valence_band_top_percent": {"Np 5f": 64, "Te 5p": 30, "Np 6d": 3, "the rest": 2}, "shares_within_0.3_eV_of_the_conduction_band_bottom_percent": {"Np 6d": 57, "Np 5f": 25, "Te 5p": 7, "the rest": 11}, "shares_of_the_highest_filled_state_percent": {"Np 5f": 58, "Te 5p": 41, "the rest": 1}, "shares_of_the_lowest_empty_state_percent": {"Np 6d": 79, "Te 5p": 8, "the rest": 13}, "other_spins_edge_below_the_valence_band_top_eV": 1.11, "other_spins_edge_above_the_conduction_band_bottom_eV": 0.5, "top_and_bottom_have_opposite_spins": false}, "ground_state": {"method": "r²SCAN+rVV10", "program": "our DFT code", "energy_above_hull_meV_per_atom": 0, "magnetic_order": "ferromagnetic", "kind_of_order_is_decided_in_this_method": false}, "notes_on_the_results": {"notes": ["Part of Np 6d lies far down, among the s bands, which pull its lower mark down to −10.6 eV, and can pull its centre too, which comes out at −3.42 eV, so neither is given as a value.", "The highest energy at which K 3p holds most of the states is −14.38 eV, and the next band begins 2.90 eV above that.", "The remaining notes are on the crystal's structure and ground state.", "The magnetic order is undecided, since the lowest states are too close to rank with confidence.", "The gap depends on the order: in r²SCAN+rVV10 and on the same k-points, another state, with opposed spins and no net moment, has a gap that is 0.16 eV wider.", "A distortion to a lower symmetry strains the crystal by up to 0.4%, which is averaged out in the structure that is given.", "The magnetic order is in doubt, since the runs that ranked the orders may have filled the orbitals differently."]}, "run_times": {"this_property": ["Our DFT code, r²SCAN+rVV10 single point with density of states, 2 runs (4 atoms, 1,575-point k-mesh for the density of states, spin-polarised): 71 s (256 k-points) and 1.8 min (605 k-points) on 16 vCPUs (Intel Xeon)."]}}